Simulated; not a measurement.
{"formula": "Ca3InO", "space_group": "Pm-3m", "property": "plasma frequency and Fermi velocity", "method": {"name": "r²SCAN", "program": "The DFT code and BoltzTraP2 26.3.1", "known_error": "In our tests on 28 metals, its plasma frequencies missed the measured ones by 13% in the median and were mostly too high, most of all in the magnets Fe and FeSn, at 1.7 and 2.6 times the measured."}, "notes": ["BoltzTraP2 interpolated the bands from 182 irreducible k-points. The sums over the Fermi surface are at 300 K, without spin–orbit coupling. The plasma frequency is Drude's, unscreened. All electrons are taken to have one mean free path λ, which isn't calculated. Correlations that make electrons heavier are left out.", "These are the figures of the magnetic order that is given, and can change much with that order."], "caution": "The crystal's structure or ground state is in some doubt; see the notes after the results.", "values": {"plasma_frequency_eV": 3.76, "rms_fermi_velocity_1e5_m_per_s": 4.46, "resistivity_times_mean_free_path_1e-16_ohm_m2": 18.1, "spin_polarisation_of_current_percent": -23}, "structure": {"cell": {"a": 4.86}, "sites": [["Ca", "3c", 0, 0.5, 0.5], ["In", "1a", 0, 0, 0], ["O", "1b", 0.5, 0.5, 0.5]], "relaxed_in": "r²SCAN", "starting_structure": "a calculated one, made by putting other elements into a structure from the Materials Project or the Crystallography Open Database and relaxing it with the learned potential PET-OMat"}, "ground_state": {"method": "r²SCAN", "program": "dft", "energy_above_hull_meV_per_atom": 0, "magnetic_order": "ferromagnetic", "kind_of_order_is_decided_in_this_method": false}, "notes_on_the_results": {"notes": ["The mean plasma frequency is 2.33 eV for the majority spin and 2.95 eV for the minority spin, which add in squares. In these sums the two spins have 0.36 and 0.27 states per eV and atom, with root-mean-square velocities of 3.66 and 5.35 × 10⁵ m/s. With one relaxation time, the current's spin polarisation is 23%, in favour of the minority spin.", "The remaining notes are on the crystal's structure and ground state.", "DFT often gives a metal weak moments that the real one lacks, so this one's may not be real."]}, "run_times": {"this_property": ["r²SCAN single point with band energies, 2 runs (5 atoms, 686 k-points, spin-polarised): 14 s (bands at 40 k-points) and 18 s (bands at 85 k-points) on 4 vCPUs.", "r²SCAN single point with band energies, 3 runs (5 atoms, 686 k-points, spin-polarised): from 8 s (bands at 182 k-points) to 13 s (bands at 320 k-points) on 16 vCPUs (AMD EPYC), summing to 33 s.", "BoltzTraP2, band interpolation and Boltzmann transport, 3 runs (5 atoms, 6 bands): from 9 s (182 irreducible k-points) to 14 s (40 irreducible k-points) on 4 vCPUs (AMD EPYC), summing to 36 s.", "Together these used 13 vCPU-minutes."]}}